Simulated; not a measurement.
{"formula": "Nb3InC", "space_group": "Cmcm", "property": "optical response and colour of a metal", "method": {"name": "r²SCAN", "program": "dft", "known_error": "In our tests on 21 metals, its reflectance near 633 nm missed the measured one by 4 percentage points in the median, but by 19 to 28 in copper, TiN and AuAl₂, and in an earlier test by 38 in VN."}, "notes": ["The spectrum is that of independent particles, without local fields or spin–orbit coupling. The free electrons' damping isn't calculated, but taken as 0.1 eV. The transitions between bands are smeared by 0.1 eV, and their lifetimes, which would smooth peaks and dips, are left out.", "A reflectance is a flat surface's at normal incidence, and the colour is that of its mirror reflection in daylight. They and ε are means over polarisations. The film is free-standing and has that mean ε, and the sunlight is AM1.5G. The sphere is far smaller than the wavelength, and a value for a range is a mean over photon energy.", "The lowest plasmon is taken as the first energy at which ε₁ rises through zero with an ε₂ under 2, or under 5 if that zero is sharp. The strongest peak of energy loss can lie far higher. Over 8 eV ε₁ often grazes zero, so the plasmon can be many eV wide, and another zero could have counted. Its energy hasn't been tested against measurement."], "structure": {"cell": {"a": 3.215, "b": 11.51, "c": 8.847}, "sites": [["Nb", "4c", 0, 0.031, 0.25], ["Nb", "8f", 0, 0.3784, 0.0331], ["In", "4c", 0, 0.746, 0.25], ["C", "4a", 0, 0, 0]], "relaxed_in": "r²SCAN", "starting_structure": "a calculated one from the Alexandria database"}, "values": {"unscreened_plasma_energy_of_free_electrons_eV": 3.28, "least_unscreened_plasma_energy_over_polarisations_eV": 2.75, "polarisation_of_plasmon_and_onset": "along a", "lowest_plasmon_eV": 18.61, "interband_onset_eV": null, "reflectance_percent": {"450 nm": 51, "550 nm": 50, "633 nm": 53, "650 nm": 54}, "permittivity_at_633_nm": {"ε1": 2.9, "ε2": 21}, "interband_ε2": {"0.5 eV": 50, "0.75 eV": 44, "1 eV": 36, "1.25 eV": 29, "1.5 eV": 25, "2 eV": 20, "3 eV": 17, "5 eV": 9.4}, "colour_CIELAB": {"L*": 76, "a*": 2, "b*": 0, "C*": 2}, "sunlight_absorbed_by_an_opaque_piece_percent": 45, "daylight_through_a_10_nm_film_percent": 23, "width_of_hyperbolic_range_eV": 0.0, "absorption_of_a_small_sphere_in_water_um2_per_um3": {"400 to 700 nm": 13, "700 to 1350 nm": 4.8}, "mean_interband_ε2_from_800_to_2500_nm": 36}, "ground_state": {"method": "r²SCAN", "program": "dft", "energy_above_hull_meV_per_atom": 57, "magnetic_order": "none"}, "notes_on_the_results": {"notes": ["The free electrons' plasma energy is 3.28 eV (3.7 along a, 2.8 along b and 3.3 along c). The plasmon is given for light polarised along a, where the crystal conducts best. That polarisation's ε₁ first rises through zero at 0.93 eV, but with an ε₂ of 35 that is too damped to count as a plasmon. The lowest zero that is sharp, or has little loss, is the plasmon at 18.61 eV.", "For light polarised along a, the ε₂ of the transitions between bands is already over 1 at 0.3 eV, the lowest energy that is looked at, so no onset is given. A clear window, in which it stays under 1 just above the plasmon, is looked for only where the plasmon lies under 5 eV.", "At 633 nm, by axis, ε is −2.6 + 20i along a, 4.3 + 23i along b and 6.9 + 20i along c. Depending on the polarisation, it reflects 56% along a, 53% along b and 49% along c, a contrast of 7 points.", "The absorption of a small sphere of it in water has no strong, clear peak between 0.5 and 5 eV, but rises to 46 μm² per μm³ by 5 eV. The sphere's plasmon needs ε₁ near −3.5 and a small ε₂.", "From 3.04 eV to 5.45 eV, ε₁ is negative for one polarisation and positive for another, and that is the widest of several such stretches. But to count as hyperbolic it has to be larger in size than ε₂ in both, and no such range is 0.05 eV wide. Within that stretch it comes nearest at 3.95 eV, where ε is −1.6 + 10i along a, 1.4 + 12i along b and 1.6 + 11i along c."]}, "run_times": {"this_property": ["r²SCAN single point with independent-particle optics (10 atoms, 432 k-points, 216-point k-mesh for the optics, 138 bands, k·p interpolation between the k-points): 97 s on 4 vCPUs (AMD EPYC)."]}}